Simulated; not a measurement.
{"formula": "YCuSc4S8", "space_group": "R3m", "property": "large polarons", "method": {"name": "r²SCAN, by Fröhlich's model and Feynman's solution of it, from the band masses, the Born charges and the vibrations at Γ", "program": "dft", "known_error": "In our tests on six simple semiconductors and halides, the electrons' coupling lay within 20% of the value that follows from measurements in five (listed by Devreese, arXiv:cond-mat/0004497) and was half of it in CuCl (whose measured phonon we took from memory), and holes, edges of d or f bands and compounds of Pb, Bi or Po weren't tested."}, "notes": ["Masses are in electron masses, at the polar phonons' energy from each band edge, and α is the Fröhlich coupling. The model leaves out short-range forces, which can trap a carrier whatever its α.", "The remaining notes are on the crystal's structure and ground state.", "r²SCAN puts Cu's and Ag's filled d levels too high, so such a compound's gap is typically 0.6 to 1.1 eV too narrow, and can close."], "caution": "Some of these results are doubtful; see the notes after them.", "values": {"electron_frohlich_coupling": 1.13, "electron_polaron_binding_meV": 49, "electron_polaron_mass_m_e": 0.92, "hole_frohlich_coupling": 2.09, "hole_polaron_binding_meV": 92, "hole_polaron_mass_m_e": 4.2, "mean_longitudinal_polar_phonon_meV": 43}, "structure": {"cell": {"a": 7.514, "c": 18.764}, "sites": [["Y", "3a", 0, 0, 0], ["Cu", "3a", 0, 0, 0.3724], ["Sc", "3a", 0, 0, 0.6245], ["Sc", "9b", 0.1744, 0.8256, 0.8285], ["S", "3a", 0, 0, 0.243], ["S", "3a", 0, 0, 0.7562], ["S", "9b", 0.1652, 0.8348, 0.0855], ["S", "9b", 0.1726, 0.8274, 0.5735]], "relaxed_in": "r²SCAN", "starting_structure": "a calculated one from the Alexandria database"}, "ground_state": {"method": "r²SCAN", "program": "dft", "energy_above_hull_meV_per_atom": 65, "magnetic_order": "none"}, "notes_on_the_results": {"notes": ["ε∞ is 7.07 and ε₀ is 14.4, and 1/ε∞ − 1/ε₀, as a mean over directions, is 0.0719. The longitudinal polar modes that screen most lie between 33 and 49 meV.", "Electrons, at Γ: the conductivity mass is 0.75, and α uses ⟨√m⟩² = 0.76, over 3 bands. Summed over the polar modes, α is 1.13, and with a mean phonon of 43 meV the length √(ħ/2mω) is 10.8 Å. The polaron is bound by 48.9 meV, and its mass is 0.92. By direction and band, the masses run from about 0.47 to 2.0 or more, so one mass stands for them only roughly.", "Holes, at Γ: the conductivity mass is 2.7, and α uses ⟨√m⟩² = 2.6, over 2 bands. Summed over the polar modes, α is 2.09, and with a mean phonon of 43 meV the length √(ħ/2mω) is 5.8 Å. The polaron is bound by 91.7 meV, and its mass is 4.2. The bands' mixing, which is left out, would make the polaron heavier. By direction and band, the masses run from about 0.75 to 8.2 or more, so one mass stands for them only roughly. So heavy a carrier, with so short a length, may really be a small polaron, which this model doesn't describe.", "With so narrow a calculated gap, ε∞ and a light band's mass can be far off, and the polarons' values with them."]}, "run_times": {"this_property": ["r²SCAN DFPT Γ-point phonons, permittivity and Born charges with their ground state (14 atoms, 4×4×4 k-mesh, further k-points of its own for the field's response): 87 s on 16 vCPUs (Intel Xeon).", "r²SCAN single point with band energies (14 atoms, 3×3×3 k-mesh, bands at 56 k-points): 11 s on 16 vCPUs (Intel Xeon).", "Together these used 26 vCPU-minutes."]}}